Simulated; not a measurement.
{"material": "amorphous Ti₀.₆B₀.₄O₁.₈ on GaN", "family": "amorphous insulators on GaN and silicon carbide", "design": {"channel": "GaN", "host": "Ti", "guest": "B", "share": 0.4, "nitrogen": 0}, "what": "one cell of amorphous Ti₀.₆B₀.₄O₁.₈", "formula": "Ti24B16O72", "method": "Quenched from the melt with the learned potential PET-MAD, which also gave the vibrations, and relaxed with its cell in r²SCAN (our DFT code). The gap with vibrations is from one snapshot, so its difference from the gap at rest is noisy. A gap is at Γ. It passes over one filled level for every 20 anions, and up to as many empty ones that are spread over fewer than ten atoms. The optical permittivity is from r²SCAN in VASP.", "check_against_measurements": {"summary": "Barriers for holes were compared with 18 photoemission values from three groups, mostly of simple oxides on GaN. A change of insulator within one group's values was 0.63 eV off, against 1.03 eV for predicting no change, but among the metal oxides alone it was hardly better than predicting no change. Barriers for electrons failed the same check (1.6 eV off, no better than no change), and oxynitrides, the interface's own dipole and the other properties are unchecked.", "properties": {"barrier for holes": {"bar": "missed, with an error in a change of 0.63 eV, where 0.5 was allowed and predicting no change gives 1.03", "least_change_taken_as_resolved": "0.65 eV"}}, "failed": {"barrier for electrons": "an error in a change of 1.63 eV, against a bar of 0.50 and 1.60 for predicting no change"}}, "known_limit": "Against 12 measured cases on GaN and SiC, ten of this method's conduction edges were within about 0.8 eV, as often high as low. MgO's was about 3 eV too low, and that of an oxide of Al and Ti 1.5 eV too high. So a change in the barrier for electrons between insulators was no better than predicting none.", "caveats": ["By our own rule, a cell is partly crystallised if its cations' strongest Bragg peak is over half a perfect crystal's. Glassy ones have 0.15 to 0.4 of it, and some lie between.", "The hybrid's gaps of these glasses can miss those of real films by about 2 eV either way. Silica's is 9.9 eV against a measured 8.9 (Afanas'ev and Stesmans, 2000), and MgO's barriers on GaN are 2.3 eV for holes and 0.1 for electrons, against a measured 1.2 and 2.8 (Supardan and colleagues, 2019)."], "quench_ps": 13.8, "partly_crystallised": false, "density_g_cm3": 2.522, "optical_permittivity_zz": 3.452, "gap_ev": {"r2scan": 3.583, "hse06": 4.876, "dielectric_dependent_pbe0": 5.998, "dielectric_dependent_pbe0_with_vibrations": 5.716}, "cations": {"B": {"anions_around": 3.062, "median_bond_angstrom": 1.374}, "Ti": {"anions_around": 4.958, "median_bond_angstrom": 1.857}}, "largest_force_left_ev_angstrom": 0.019, "structure_from_learned_potential": {"lattice_angstrom": [[11.676, 0.0, 0.0], [0.0, 11.676, 0.0], [0.0, 0.0, 11.676]], "sites_fractional": [["O", 0.5121, 0.5718, 0.8497], ["O", 0.2573, 0.2246, 0.4458], ["O", 0.6912, 0.4527, 0.7311], ["Ti", 0.789, 0.2407, 0.2193], ["B", 0.3056, 0.0443, 0.6977], ["O", 0.7618, 0.588, 0.9152], ["O", 0.1716, 0.7189, 0.6941], ["Ti", 0.154, 0.1184, 0.3887], ["B", 0.6883, 0.8716, 0.7804], ["O", 0.9877, 0.0289, 0.3294], ["B", 0.9222, 0.1102, 0.4066], ["O", 0.8571, 0.0516, 0.4917], ["O", 0.8078, 0.5379, 0.5924], ["B", 0.9366, 0.9359, 0.2839], ["B", 0.8124, 0.3351, 0.9442], ["B", 0.9086, 0.0495, 0.5932], ["Ti", 0.4655, 0.8621, 0.6516], ["O", 0.1075, 0.7224, 0.0884], ["Ti", 0.6515, 0.4961, 0.8714], ["O", 0.4283, 0.8404, 0.8217], ["O", 0.1312, 0.3734, 0.9031], ["O", 0.6568, 0.8272, 0.8867], ["Ti", 0.7503, 0.4817, 0.2091], ["Ti", 0.7892, 0.8736, 0.9604], ["O", 0.0652, 0.1053, 0.8544], ["O", 0.226, 0.9725, 0.7447], ["O", 0.8519, 0.1845, 0.3423], ["B", 0.3153, 0.4021, 0.1076], ["O", 0.3172, 0.6209, 0.1395], ["O", 0.2743, 0.5941, 0.872], ["O", 0.0157, 0.8279, 0.4847], ["O", 0.8709, 0.3684, 0.6888], ["O", 0.615, 0.5557, 0.1623], ["O", 0.7007, 0.3681, 0.9557], ["O", 0.4117, 0.0067, 0.6664], ["Ti", 0.5041, 0.024, 0.199], ["Ti", 0.4019, 0.6761, 0.8438], ["O", 0.4338, 0.8529, 0.4989], ["O", 0.6831, 0.7217, 0.2621], ["O", 0.2191, 0.9909, 0.4504], ["O", 0.798, 0.1355, 0.1044], ["B", 0.1137, 0.1283, 0.1317], ["O", 0.1143, 0.0231, 0.0774], ["O", 0.3598, 0.3903, 0.0], ["O", 0.7947, 0.9234, 0.7892], ["O", 0.8637, 0.3658, 0.1753], ["Ti", 0.9527, 0.0205, 0.8043], ["Ti", 0.1615, 0.5898, 0.1539], ["O", 0.8193, 0.9129, 0.3017], ["O", 0.8404, 0.2212, 0.9232], ["Ti", 0.2654, 0.3003, 0.6311], ["O", 0.3804, 0.3503, 0.5322], ["O", 0.1296, 0.6113, 0.3003], ["O", 0.6526, 0.0161, 0.251], ["O", 0.7492, 0.8922, 0.115], ["B", 0.8367, 0.1302, 0.9956], ["B", 0.5966, 0.6639, 0.2043], ["O", 0.9442, 0.7584, 0.6662], ["B", 0.7918, 0.4523, 0.6712], ["O", 0.0288, 0.5252, 0.0737], ["O", 0.841, 0.6094, 0.144], ["Ti", 0.4974, 0.296, 0.2383], ["O", 0.9306, 0.3796, 0.472], ["O", 0.4054, 0.9746, 0.3049], ["O", 0.0608, 0.2219, 0.0851], ["O", 0.0435, 0.8907, 0.8453], ["O", 0.169, 0.1388, 0.2361], ["O", 0.916, 0.136, 0.6724], ["O", 0.6204, 0.8649, 0.6855], ["O", 0.3698, 0.7147, 0.6658], ["Ti", 0.1418, 0.862, 0.1379], ["Ti", 0.1808, 0.9989, 0.8966], ["Ti", 0.3175, 0.8848, 0.3965], ["Ti", 0.0457, 0.7393, 0.7807], ["O", 0.3279, 0.0454, 0.9249], ["O", 0.2789, 0.1569, 0.6807], ["B", 0.9734, 0.842, 0.5891], ["Ti", 0.8399, 0.7336, 0.242], ["O", 0.9114, 0.6735, 0.3619], ["B", 0.7363, 0.9447, 0.2185], ["O", 0.4818, 0.1717, 0.153], ["B", 0.4084, 0.6848, 0.1106], ["O", 0.4187, 0.7304, 0.0015], ["O", 0.1105, 0.3302, 0.6287], ["O", 0.9855, 0.8554, 0.2155], ["B", 0.2607, 0.7218, 0.6172], ["Ti", 0.271, 0.4377, 0.8798], ["O", 0.902, 0.4106, 0.955], ["Ti", 0.0499, 0.3713, 0.0316], ["O", 0.4932, 0.9432, 0.0715], ["O", 0.2369, 0.869, 0.9934], ["O", 0.2253, 0.8397, 0.2631], ["O", 0.386, 0.3938, 0.2002], ["O", 0.887, 0.7608, 0.9755], ["O", 0.77, 0.5037, 0.353], ["O", 0.6547, 0.331, 0.2327], ["Ti", 0.9693, 0.2899, 0.5933], ["O", 0.021, 0.1706, 0.4642], ["O", 0.964, 0.9536, 0.6362], ["O", 0.453, 0.243, 0.3758], ["Ti", 0.3913, 0.9043, 0.9616], ["Ti", 0.9075, 0.5975, 0.9785], ["B", 0.3664, 0.2739, 0.4467], ["O", 0.0378, 0.5802, 0.5154], ["O", 0.0048, 0.6125, 0.8564], ["O", 0.2373, 0.735, 0.5007], ["Ti", 0.8892, 0.5278, 0.4631], ["O", 0.1993, 0.4222, 0.1228], ["O", 0.8719, 0.0253, 0.9542], ["O", 0.4919, 0.7146, 0.1897], ["O", 0.3218, 0.3844, 0.7482], ["Ti", 0.0866, 0.6899, 0.431]]}, "structure_after_r2scan": {"lattice_angstrom": [[11.647, -0.0, -0.339], [-0.0, 11.928, 0.212], [-0.339, 0.212, 11.739]], "sites_fractional": [["O", 0.5228, 0.5823, 0.8437], ["O", 0.264, 0.2128, 0.4285], ["O", 0.7062, 0.464, 0.7189], ["Ti", 0.7789, 0.2388, 0.2022], ["B", 0.2937, 0.0372, 0.7012], ["O", 0.7753, 0.6036, 0.9001], ["O", 0.1723, 0.7298, 0.7002], ["Ti", 0.1535, 0.1143, 0.3856], ["B", 0.6896, 0.8689, 0.7929], ["O", 0.9907, 0.0251, 0.3343], ["B", 0.9235, 0.1087, 0.3973], ["O", 0.8524, 0.0582, 0.4795], ["O", 0.8139, 0.5342, 0.5708], ["B", 0.9419, 0.9325, 0.2886], ["B", 0.8192, 0.3514, 0.939], ["B", 0.9033, 0.0472, 0.5835], ["Ti", 0.4611, 0.8613, 0.6618], ["O", 0.1046, 0.7188, 0.1048], ["Ti", 0.6654, 0.5112, 0.8531], ["O", 0.4245, 0.8383, 0.8293], ["O", 0.1347, 0.3812, 0.9108], ["O", 0.6586, 0.8391, 0.9035], ["Ti", 0.745, 0.4761, 0.1994], ["Ti", 0.7941, 0.8856, 0.9725], ["O", 0.0593, 0.1031, 0.851], ["O", 0.2132, 0.9709, 0.7501], ["O", 0.8569, 0.1776, 0.3191], ["B", 0.3172, 0.3991, 0.125], ["O", 0.3179, 0.6124, 0.1411], ["O", 0.2818, 0.5857, 0.8663], ["O", 0.0031, 0.8253, 0.4806], ["O", 0.8628, 0.3557, 0.6595], ["O", 0.6186, 0.5593, 0.1418], ["O", 0.7082, 0.3878, 0.9466], ["O", 0.3964, 0.9983, 0.6689], ["Ti", 0.5, 0.0174, 0.2101], ["Ti", 0.4041, 0.6757, 0.8468], ["O", 0.4343, 0.8507, 0.5089], ["O", 0.6983, 0.7272, 0.2217], ["O", 0.2183, 0.9873, 0.4519], ["O", 0.7725, 0.149, 0.0796], ["B", 0.1118, 0.1231, 0.1262], ["O", 0.1139, 0.022, 0.0715], ["O", 0.3606, 0.3912, 0.0198], ["O", 0.8012, 0.9082, 0.7971], ["O", 0.8532, 0.3617, 0.1624], ["Ti", 0.9438, 0.0236, 0.7981], ["Ti", 0.1651, 0.5855, 0.1679], ["O", 0.8264, 0.906, 0.3008], ["O", 0.8449, 0.2415, 0.9166], ["Ti", 0.2636, 0.2955, 0.6503], ["O", 0.3635, 0.3393, 0.5429], ["O", 0.1456, 0.6078, 0.3126], ["O", 0.6514, 0.0054, 0.2619], ["O", 0.7511, 0.9244, 0.112], ["B", 0.8248, 0.1465, 0.9798], ["B", 0.6052, 0.6636, 0.185], ["O", 0.9415, 0.7585, 0.6638], ["B", 0.7958, 0.4495, 0.65], ["O", 0.0349, 0.5208, 0.0831], ["O", 0.8449, 0.5907, 0.1401], ["Ti", 0.4989, 0.2872, 0.2597], ["O", 0.9429, 0.3872, 0.4555], ["O", 0.406, 0.9719, 0.3153], ["O", 0.0615, 0.2198, 0.0795], ["O", 0.0333, 0.8937, 0.8514], ["O", 0.1661, 0.1262, 0.2332], ["O", 0.9121, 0.1292, 0.6628], ["O", 0.6175, 0.8618, 0.6988], ["O", 0.3678, 0.7175, 0.6726], ["Ti", 0.1418, 0.8591, 0.1405], ["Ti", 0.1746, 0.9971, 0.901], ["Ti", 0.3156, 0.884, 0.4045], ["Ti", 0.0475, 0.7535, 0.7809], ["O", 0.3249, 0.0374, 0.9278], ["O", 0.2713, 0.1493, 0.6815], ["B", 0.9643, 0.8406, 0.5828], ["Ti", 0.8543, 0.732, 0.2051], ["O", 0.9251, 0.671, 0.3371], ["B", 0.7391, 0.9468, 0.2241], ["O", 0.4761, 0.1666, 0.1765], ["B", 0.4083, 0.6757, 0.1135], ["O", 0.4148, 0.7224, 0.0042], ["O", 0.1088, 0.3269, 0.6286], ["O", 0.9933, 0.8622, 0.2181], ["B", 0.2559, 0.7296, 0.6231], ["Ti", 0.2776, 0.4346, 0.8899], ["O", 0.91, 0.4244, 0.9522], ["Ti", 0.0579, 0.3722, 0.0367], ["O", 0.4816, 0.9357, 0.0858], ["O", 0.2315, 0.8648, 0.9973], ["O", 0.2306, 0.8379, 0.2655], ["O", 0.3907, 0.3889, 0.2197], ["O", 0.8784, 0.7642, 0.0299], ["O", 0.7685, 0.5075, 0.3407], ["O", 0.6511, 0.3284, 0.2342], ["Ti", 0.9704, 0.2876, 0.5745], ["O", 0.0207, 0.1709, 0.4578], ["O", 0.9536, 0.9493, 0.6284], ["O", 0.465, 0.2474, 0.4033], ["Ti", 0.3859, 0.8973, 0.9676], ["Ti", 0.9126, 0.6004, 0.9879], ["B", 0.3656, 0.2667, 0.4563], ["O", 0.0383, 0.5886, 0.515], ["O", 0.0102, 0.6441, 0.8784], ["O", 0.2302, 0.7453, 0.507], ["Ti", 0.8947, 0.5312, 0.4462], ["O", 0.2014, 0.4151, 0.1374], ["O", 0.8568, 0.0445, 0.9382], ["O", 0.4956, 0.7032, 0.192], ["O", 0.3278, 0.3663, 0.7702], ["Ti", 0.0817, 0.6944, 0.4261]]}, "run_times": ["r²SCAN and HSE06 on the channel's crystal in our DFT code (4 atoms): 11 s on 16 vCPUs (Intel Xeon).", "melt, quench and vibrations of the glass with PET-MAD, 6 runs (112 atoms): 1,179 to 2,327 s each on 4 vCPUs (AMD EPYC, Intel Xeon).", "r²SCAN relaxation of the glass in our DFT code, 6 runs (112 atoms): 218 to 705 s each on 16 vCPUs (AMD EPYC, Intel Xeon).", "levels of the glass in our DFT code, once with HSE06 and twice with dielectric-dependent PBE0, 6 runs (112 atoms): 315 to 599 s each on 16 vCPUs (AMD EPYC).", "melt and quench of the insulator on the channel with PET-MAD, 10 runs (289 atoms): 810 to 5,289 s each on 16 vCPUs (AMD EPYC, Intel Xeon).", "r²SCAN relaxation of the stack in our DFT code, 10 runs (379 atoms): 434 to 1,905 s each on 16 vCPUs (Intel Xeon)."]}